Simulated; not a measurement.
{"formula": "Mg2Cu3Zn", "space_group": "R-3m", "property": "Bader charges", "method": {"name": "r²SCAN, with Bader's analysis of the density", "program": "our DFT code", "known_error": "In our tests on over 100 crystals, our DFT code's and VASP's mean charges of an element differed by 0.01 e in the median, and by about 0.3 e at most, in perchlorates, where our DFT code's match a calculation with all the electrons."}, "notes": ["A Bader charge is not an oxidation state: in a salt it's usually smaller, and in an alloy it also counts how the atoms share the space.", "Our own script averages the atoms' charges, and gives any maximum of the density on a bond between two like atoms of a non-metal or metalloid to those atoms.", "Electrons between the atoms, as in an electride, count as an atom's unless the density has a maximum there."], "values": {"mean_charges_e": {"Mg": 1.55, "Cu": -0.85, "Zn": -0.56}, "mean_basin_volumes_Å3": {"Mg": 6.3, "Cu": 18.7, "Zn": 18.0}}, "structure": {"cell": {"a": 5.002, "c": 11.985}, "sites": [["Mg", "6c", 0, 0, 0.3759], ["Cu", "9d", 0.5, 0, 0.5], ["Zn", "3a", 0, 0, 0]], "relaxed_in": "r²SCAN", "starting_structure": "a calculated one from the Alexandria database"}, "ground_state": {"method": "r²SCAN", "program": "our DFT code", "energy_above_hull_meV_per_atom": 0, "magnetic_order": "none"}, "run_times": {"this_property": ["Our DFT code, r²SCAN single point with Bader charges (6 atoms, 1,024 k-points): 13 s on 4 vCPUs (AMD EPYC)."]}}